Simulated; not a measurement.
{"formula": "Ba2Pd4AgGe3", "space_group": "P-4m2", "property": "orbital make-up of the electronic states", "method": {"name": "r²SCAN, with Löwdin's projections of the states", "program": "our DFT code", "known_error": "In our tests on 61 crystals, our DFT code and VASP agreed within 0.05 eV on a centre and 1 point on a share nine times in ten, but another choice of orbitals often changes a share by 10 to 60% of itself, and typically moves a centre by 0.1 eV, or by 0.3 for an early metal's d and 0.7 for a metal's p."}, "notes": ["Our DFT code projects the states on free atoms' orbitals, made orthogonal by Löwdin's method, and our own script averages over energy, so counts and shares are approximate.", "A shell's centre is the mean energy of the middle 80% of its filled states, over all its element's atoms, and its marks are the means around their 10% and 90% points. Its count includes its share of the bonds, so a formally empty shell has one too.", "Energies are from the Fermi level, and states are counted down to −12 eV, or −17 for Ba 5p, Ge 4s and Ge 4p. A shell may have gaps between its marks, so its centre is a mean and needn't be a level. Weight in a distant band can pull a mark far out, and the centre too.", "Densities of states are of both spins, and are converged to about 5%, except beside narrow peaks and in dips. Those at the Fermi level are averaged over about 0.1 eV, so beside a steep edge they take in its tail.", "The rest of the states lies in shells that aren't named, such as most elements' outer s, or in no orbital, as between the atoms. Most metals' empty p shells aren't projected on, so their neighbours' counts and shares take in part of that weight.", "The empty d shell of Ba is projected on for the shares, and not for the counts.", "The d shell of Ba is wide enough to take in part of the neighbours' states, so its weight at the Fermi level can be too high.", "These states are calculated without spin–orbit coupling, which would split Ba 5p."], "values": {"filled_shells": {"Ba 5p": {"electrons_per_atom": 6.0, "centre_eV": -13.32, "lower_mark_eV": -13.5, "upper_mark_eV": -12.1}, "Pd 4d": {"electrons_per_atom": 9.4, "centre_eV": -3.13, "lower_mark_eV": -4.6, "upper_mark_eV": -1.8}, "Ag 4d": {"electrons_per_atom": 9.9, "centre_eV": -4.79, "lower_mark_eV": -5.2, "upper_mark_eV": -2.8}, "Ge 4s": {"electrons_per_atom": 1.6, "centre_eV": -8.52, "lower_mark_eV": -9.5, "upper_mark_eV": -3.0}, "Ge 4p": {"electrons_per_atom": 3.1, "centre_eV": -2.78, "lower_mark_eV": -5.1, "upper_mark_eV": -0.4}}, "states_at_the_fermi_level_per_eV_per_atom": 0.5, "mean_states_per_eV_per_atom_in_ranges_from_the_fermi_level": {"−1.5 to 0 eV": 0.49, "−0.3 to 0 eV": 0.53, "0 to 0.3 eV": 0.55, "0 to 1.5 eV": 0.42}, "shares_at_the_fermi_level_percent": {"Ge 4p": 43, "Pd 4d": 22, "Ba 5d": 20, "Ge 4s": 3, "Ag 4d": 1, "the rest": 11}, "states_at_the_fermi_level_per_eV_per_atom_of_its_element": {"Ba 5d": 0.49, "Pd 4d": 0.27, "Ag 4d": 0.058, "Ge 4s": 0.043, "Ge 4p": 0.72}}, "structure": {"cell": {"a": 4.533, "c": 10.41}, "sites": [["Ba", "2g", 0, 0.5, 0.2527], ["Pd", "1a", 0, 0, 0], ["Pd", "1b", 0.5, 0.5, 0], ["Pd", "2g", 0, 0.5, 0.6404], ["Ag", "1c", 0.5, 0.5, 0.5], ["Ge", "1d", 0, 0, 0.5], ["Ge", "2g", 0, 0.5, 0.8873]], "relaxed_in": "r²SCAN", "starting_structure": "a calculated one from the Alexandria database"}, "ground_state": {"method": "r²SCAN", "program": "our DFT code", "energy_above_hull_meV_per_atom": 63, "magnetic_order": "none"}, "notes_on_the_results": {"notes": ["Within 1.5 eV of the Fermi level the density of states, per eV and atom and averaged over about 0.1 eV, is highest (0.58) at +0.30 eV. Within 1.5 eV of the Fermi level it is lowest (0.31) at +1.40 eV."]}, "run_times": {"this_property": ["Our DFT code, r²SCAN single point with density of states, 2 runs (10 atoms, 256 k-points, 1,575-point k-mesh for the density of states): 35 to 38 s each on 16 vCPUs (AMD EPYC).", "Of these, the runs added for the analysis of the shells (methods run: r²SCAN) used 10 vCPU-minutes.", "Of these, the runs added for the analysis of the Fermi level (methods run: r²SCAN) used 9.3 vCPU-minutes.", "A calculation may also rest on runs that weren't added for it."]}}